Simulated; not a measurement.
{"material": "amorphous SiO₂/largely crystalline HfO₂ with an oxide layer of Ba", "family": "dipole layers between amorphous silica and largely crystalline hafnia", "design": {"dopant": "Ba", "codopant": null, "share": 50}, "added_cations_1e14_per_cm2": {"Ba": 7.26}, "method": "Learned potentials made this structure. NEP89 quenched the two films, and PET-MAD relaxed them, and then, with every mass set to 25 u, melted the middle of the stack at 5000 K, held it at 3200 K for 4.5 ps, cooled it to 1400 K in 9 ps and then to 100 K, and relaxed it. r²SCAN at 500 eV (PAW, Γ point, dipole correction) then relaxed it for up to 12 steps, towards 0.12 eV/Å. Atoms tagged 0 stayed where the potentials put them, and those tagged 2 moved as one body. The undoped stacks' and crystalline oxides' values were calculated beforehand in the DFT code, with the same PAW files. A threshold shift is the vacuum step of a blank, which is the same stack with a layer of HfO₂, less this stack's.", "check_against_measurements": "This method missed its check: for six elements, differences between mean shifts were 0.32 V off, where 0.25 was allowed and predicting no change gives 0.44. That supports a large change's direction, and not its size. The other quantities are unchecked. No measured shift was compared for Ba.", "limits": "There is no silicon channel, gate metal or fixed charge, and the layer was put at the interface by hand. The potentials have no explicit long-range electrostatics. PET-MAD's energies favour large dipoles more than r²SCAN's do, so it probably exaggerates differences between layers. The slab's free faces can set its gap. The melt's height is fixed by an assumed volume for each oxide, which the added thickness mostly repeats.", "note": "This is one small glass. Its step scatters from glass to glass by 0.6 to 1.2 V, depending on the layer, so only the mean of many is a prediction. A state's shares are as the DFT code divides it among the atoms, and another division would give other shares.", "zero_of_the_shifts": "The blank only adds HfO₂ to HfO₂, which should shift nothing, yet its vacuum step lies 0.26 ± 0.05 V from that of the stack with no layer, for an unknown cause. So the zero of these shifts is unsure by about that much, and those from the blank were mostly more negative than the measured ones.", "threshold_shift_of_all_cells_V": {"mean": -1.329, "standard_error": 0.079, "cells": 126, "mean_from_the_stack_with_no_layer": -1.066}, "r2SCAN": {"vacuum_step_hafnia_less_silica_eV": -0.856, "slab_gap_eV": 3.945, "highest_filled_state_shares": {"O": 0.95, "Si": 0.03, "Hf": 0.0, "Ba": 0.02}, "lowest_empty_state_shares": {"O": 0.39, "Si": 0.0, "Hf": 0.61, "Ba": 0.0}, "threshold_shift_V": -0.439, "largest_force_left_eV_per_angstrom": 0.09, "dopants": {"Ba": {"effective_coordination_number": 5.35, "oxygen_bond_angstrom": 2.684, "share_of_its_oxygens_on_Si": 0.62, "share_of_its_oxygens_on_Hf": 0.41}}, "Si_O_Si_bridges": 43, "oxygens_on_one_Si": 10, "O_O_bonds": 0}, "structure_from_the_learned_potentials": {"cell_angstrom": [10.5, 10.5, 30.0], "elements": "O O Si O O O O Si O O O Si O O O Si O Si Si O O O O O O O Si O Si Si O O O Si O O Si O Si O Si O O O O Si O O Si O Si O O O O Si O O Si O O Si Si O O Si Si O Si Si O O O O Hf O O O O O O O O O Hf Hf O Hf Hf O O Hf O Hf O O O Hf O Hf Hf O O O O O O Hf Hf O O O Hf Hf O O Hf O Hf O O Hf O O O Hf O O O O Hf Hf O Hf O O O Hf O O O O Hf Hf O Ba O Ba Ba O O O O Ba Ba O O Ba Ba Ba", "tags": "1000100110000110010010110010011010101111100110011111001110000100111100112212111222122212111221121121212122212211121212112222122111122211211121211111111111111111", "positions_angstrom": [[6.435, 9.154, 10.018], [10.329, 9.98, 5.61], [3.38, 1.358, 6.313], [6.757, 5.049, 8.507], [0.839, 9.947, 10.136], [6.169, 8.656, 5.81], [4.841, 9.188, 7.992], [3.969, 8.952, 12.238], [7.886, 9.236, 12.706], [3.032, 5.545, 5.385], [8.821, 7.913, 5.686], [7.364, 7.682, 6.353], [7.902, 3.769, 6.538], [7.301, 6.59, 12.618], [2.54, 8.547, 12.777], [0.332, 0.782, 6.428], [10.494, 8.426, 7.718], [4.087, 2.076, 9.337], [10.331, 9.633, 8.807], [9.469, 2.91, 8.534], [9.459, 4.408, 10.856], [4.723, 3.605, 9.134], [1.237, 5.443, 15.282], [5.204, 0.892, 9.693], [10.488, 4.592, 6.83], [1.016, 7.548, 5.419], [10.231, 3.508, 9.85], [3.54, 8.05, 6.047], [9.413, 3.357, 6.973], [4.529, 0.927, 14.127], [0.234, 2.093, 10.501], [0.295, 0.471, 8.032], [2.796, 1.671, 10.292], [10.304, 8.426, 6.088], [5.073, 2.396, 13.541], [1.853, 0.997, 5.993], [1.371, 0.976, 10.751], [5.521, 5.796, 10.642], [1.807, 4.448, 14.16], [3.371, 4.125, 14.584], [1.475, 1.334, 13.903], [9.912, 2.078, 6.106], [6.963, 6.157, 6.05], [6.769, 3.435, 10.802], [0.953, 4.545, 9.31], [3.625, 4.202, 6.151], [1.872, 6.428, 7.55], [4.679, 10.305, 12.902], [7.76, 8.485, 9.403], [3.916, 9.227, 10.58], [6.017, 4.419, 9.841], [1.428, 0.83, 12.359], [3.558, 1.579, 7.92], [3.666, 2.724, 5.461], [9.797, 7.336, 12.853], [5.023, 9.759, 9.518], [4.972, 7.669, 12.447], [4.324, 0.111, 5.846], [2.386, 6.914, 6.067], [5.187, 4.408, 6.518], [7.48, 7.823, 7.953], [5.748, 6.276, 12.177], [4.714, 9.126, 6.391], [2.556, 3.998, 7.374], [5.287, 5.069, 13.136], [8.397, 7.816, 12.221], [4.961, 3.908, 14.221], [2.955, 1.07, 14.47], [6.7, 4.818, 6.896], [1.29, 4.928, 7.786], [8.481, 7.598, 10.542], [8.79, 9.744, 9.225], [6.337, 5.673, 24.551], [1.087, 8.427, 22.79], [2.854, 2.996, 19.362], [1.079, 5.699, 22.599], [6.1, 6.795, 20.164], [1.132, 2.05, 18.941], [1.251, 4.581, 18.873], [4.591, 8.428, 22.778], [4.59, 0.453, 22.594], [6.337, 0.422, 24.546], [8.437, 7.263, 19.391], [2.835, 5.674, 24.545], [9.84, 9.546, 23.088], [8.085, 1.71, 24.183], [2.828, 4.45, 20.991], [8.086, 6.958, 24.18], [1.029, 0.602, 20.436], [8.519, 2.39, 13.994], [2.615, 8.006, 17.166], [4.587, 1.711, 24.177], [4.586, 3.177, 22.788], [4.566, 0.502, 20.358], [6.321, 1.558, 20.064], [9.837, 8.111, 24.615], [4.589, 9.346, 19.05], [7.963, 0.563, 20.514], [6.335, 8.114, 24.602], [4.643, 5.46, 20.453], [4.587, 6.963, 24.172], [0.716, 7.478, 19.568], [6.335, 2.864, 24.612], [7.98, 9.836, 18.877], [1.083, 3.174, 22.787], [9.834, 5.669, 24.551], [8.093, 8.423, 22.79], [9.769, 8.72, 18.756], [9.832, 4.293, 23.08], [9.834, 2.862, 24.608], [6.347, 4.432, 21.014], [9.902, 4.804, 20.828], [7.934, 5.607, 20.439], [2.833, 4.295, 23.08], [2.847, 1.75, 20.9], [2.84, 8.113, 24.602], [2.604, 8.557, 19.002], [9.84, 0.421, 24.56], [10.017, 3.398, 18.917], [2.687, 9.753, 20.862], [2.834, 2.863, 24.608], [2.84, 9.546, 23.077], [8.092, 0.448, 22.602], [4.588, 5.698, 22.595], [3.146, 6.809, 19.951], [1.085, 1.71, 24.18], [2.841, 0.422, 24.544], [5.389, 0.536, 15.389], [9.601, 8.15, 16.914], [6.349, 9.668, 20.984], [9.482, 1.809, 15.546], [6.337, 4.295, 23.082], [8.083, 3.17, 22.788], [1.084, 6.96, 24.179], [9.464, 1.884, 20.156], [9.652, 3.239, 16.968], [8.084, 5.698, 22.599], [1.269, 5.815, 20.445], [1.006, 9.902, 18.779], [8.206, 0.726, 16.397], [1.082, 0.452, 22.599], [9.848, 9.844, 20.909], [6.343, 9.546, 23.077], [6.444, 8.426, 19.064], [8.191, 4.442, 18.86], [8.266, 5.923, 16.812], [1.053, 2.91, 14.199], [7.396, 1.3, 11.871], [6.197, 2.207, 17.37], [6.358, 7.624, 17.289], [4.343, 4.372, 18.806], [0.409, 0.514, 14.798], [1.551, 4.984, 12.685], [1.259, 6.857, 11.158], [9.221, 4.675, 13.16], [4.04, 1.563, 18.675], [5.783, 4.168, 15.57], [7.17, 9.268, 15.313], [1.042, 8.262, 15.04], [3.678, 5.802, 16.74]]}, "structure_after_r2SCAN": {"cell_angstrom": [10.5, 10.5, 30.0], "elements": "O O Si O O O O Si O O O Si O O O Si O Si Si O O O O O O O Si O Si Si O O O Si O O Si O Si O Si O O O O Si O O Si O Si O O O O Si O O Si O O Si Si O O Si Si O Si Si O O O O Hf O O O O O O O O O Hf Hf O Hf Hf O O Hf O Hf O O O Hf O Hf Hf O O O O O O Hf Hf O O O Hf Hf O O Hf O Hf O O Hf O O O Hf O O O O Hf Hf O Hf O O O Hf O O O O Hf Hf O Ba O Ba Ba O O O O Ba Ba O O Ba Ba Ba", "tags": "1000100110000110010010110010011010101111100110011111001110000100111100112212111222122212111221121121212122212211121212112222122111122211211121211111111111111111", "positions_angstrom": [[6.429, 9.162, 10.024], [10.329, 9.98, 5.61], [3.38, 1.358, 6.313], [6.757, 5.049, 8.507], [0.833, 9.946, 10.106], [6.169, 8.656, 5.81], [4.841, 9.188, 7.992], [3.863, 8.659, 12.175], [7.867, 9.047, 12.763], [3.032, 5.545, 5.385], [8.821, 7.913, 5.686], [7.364, 7.682, 6.353], [7.902, 3.769, 6.538], [7.268, 6.432, 12.676], [2.427, 8.261, 12.684], [0.332, 0.782, 6.428], [10.494, 8.426, 7.718], [4.052, 2.073, 9.349], [10.331, 9.633, 8.807], [9.469, 2.91, 8.534], [9.431, 4.529, 10.745], [4.723, 3.605, 9.134], [1.155, 5.196, 14.915], [5.085, 0.818, 9.755], [10.488, 4.592, 6.83], [1.016, 7.548, 5.419], [10.213, 3.517, 9.852], [3.54, 8.05, 6.047], [9.413, 3.357, 6.973], [4.397, 0.618, 14.032], [0.18, 2.11, 10.558], [0.295, 0.471, 8.032], [2.727, 1.711, 10.269], [10.304, 8.426, 6.088], [4.999, 2.05, 13.401], [1.853, 0.997, 5.993], [1.326, 0.972, 10.726], [5.57, 5.649, 10.669], [1.736, 4.175, 13.831], [3.291, 3.842, 14.266], [1.372, 1.112, 13.841], [9.912, 2.078, 6.106], [6.963, 6.157, 6.05], [6.843, 3.273, 10.698], [0.972, 4.492, 9.29], [3.625, 4.202, 6.151], [1.872, 6.428, 7.55], [4.55, 10.021, 12.811], [7.74, 8.454, 9.416], [3.897, 8.978, 10.524], [6.075, 4.321, 9.819], [1.411, 0.649, 12.293], [3.558, 1.579, 7.92], [3.666, 2.724, 5.461], [9.751, 7.095, 12.782], [4.973, 9.683, 9.536], [4.881, 7.397, 12.499], [4.324, 0.111, 5.846], [2.386, 6.914, 6.067], [5.187, 4.408, 6.518], [7.48, 7.823, 7.953], [5.74, 6.054, 12.215], [4.714, 9.126, 6.391], [2.556, 3.998, 7.374], [5.414, 4.758, 13.127], [8.352, 7.639, 12.222], [4.883, 3.552, 14.083], [2.848, 0.855, 14.432], [6.7, 4.818, 6.896], [1.29, 4.928, 7.786], [8.385, 7.502, 10.541], [8.798, 9.694, 9.265], [5.631, 4.743, 24.254], [0.381, 7.497, 22.494], [2.166, 2.117, 19.022], [0.372, 4.769, 22.302], [5.394, 5.854, 19.756], [0.427, 1.197, 18.594], [0.594, 3.728, 18.64], [3.885, 7.498, 22.482], [3.883, -0.477, 22.297], [5.631, -0.507, 24.25], [7.743, 6.391, 19.094], [2.128, 4.744, 24.248], [9.133, 8.616, 22.791], [7.379, 0.78, 23.886], [2.149, 3.528, 20.696], [7.38, 6.028, 23.884], [0.291, -0.229, 20.143], [8.311, 2.098, 13.832], [2.083, 7.337, 16.972], [3.881, 0.781, 23.88], [3.879, 2.247, 22.491], [3.87, -0.369, 20.078], [5.645, 0.678, 19.895], [9.13, 7.181, 24.318], [3.908, 8.462, 18.847], [7.291, -0.341, 20.237], [5.628, 7.184, 24.306], [3.944, 4.548, 20.165], [3.88, 6.033, 23.875], [0.032, 6.594, 19.28], [5.628, 1.934, 24.315], [7.29, 8.991, 18.54], [0.376, 2.244, 22.491], [9.128, 4.739, 24.254], [7.387, 7.493, 22.493], [9.091, 7.859, 18.504], [9.126, 3.363, 22.784], [9.127, 1.932, 24.311], [5.644, 3.535, 20.718], [9.203, 3.907, 20.508], [7.217, 4.715, 20.132], [2.127, 3.365, 22.784], [2.117, 0.866, 20.566], [2.134, 7.183, 24.305], [1.902, 7.7, 18.827], [9.134, -0.509, 24.263], [9.372, 2.596, 18.698], [1.994, 8.878, 20.61], [2.128, 1.933, 24.311], [2.134, 8.616, 22.78], [7.386, -0.482, 22.306], [3.882, 4.768, 22.298], [2.455, 5.926, 19.728], [0.379, 0.78, 23.883], [2.135, -0.508, 24.248], [5.209, 0.155, 15.294], [8.99, 7.411, 16.629], [5.71, 8.739, 20.691], [9.184, 1.381, 15.377], [5.631, 3.365, 22.785], [7.377, 2.24, 22.491], [0.378, 6.03, 23.882], [8.825, 0.978, 19.903], [9.248, 2.842, 16.716], [7.378, 4.768, 22.302], [0.613, 4.95, 20.18], [0.316, 9.052, 18.532], [7.976, 0.254, 16.268], [0.376, -0.478, 22.302], [9.132, 8.928, 20.613], [5.637, 8.616, 22.78], [5.768, 7.571, 18.786], [7.468, 3.523, 18.583], [7.646, 5.117, 16.509], [0.953, 2.684, 14.018], [7.212, 1.013, 11.79], [5.659, 1.648, 17.361], [5.687, 6.888, 16.969], [3.657, 3.51, 18.489], [0.288, 0.273, 14.692], [1.511, 4.633, 12.335], [1.103, 6.682, 11.049], [9.169, 4.398, 13.078], [3.415, 0.705, 18.401], [5.568, 3.686, 15.52], [6.871, 8.743, 15.287], [0.7, 7.937, 14.932], [3.396, 5.309, 16.522]]}, "run_times": ["melt and quench of 2 cells with the learned potential PET-MAD, 64 runs (160 atoms): 2,282 to 7,462 s each on 4 vCPUs (AMD EPYC, Intel Xeon).", "r²SCAN relaxation, 126 runs (160 atoms): 100 to 864 s each on 16 vCPUs (AMD EPYC, Intel Xeon).", "HSE06 single point, 4 runs (160 atoms): 441 to 710 s each on 16 vCPUs (AMD EPYC, Intel Xeon)."]}